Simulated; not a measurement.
{"fragment": "C2H2", "formula": "C2H2", "face": "Ir(111)", "about": "Part of a network of reactions for the thermal atomic layer deposition of Ir on itself. The slab was cut from the crystal at rev-vdW-DF2's lattice (a = 3.859 Å), and is 11.1 Å thick, with its lowest 67% of atoms held. In rev-vdW-DF2's tests of this slab with Cl, CO and an adatom, a finer k-mesh than the energies' moved an energy of adsorption by up to 0.02 eV (1.0%), a wider cell (where the site was the same) by 0.05 eV (2.3%), and more held layers by 0.06 eV (2.9%), where the percentages are of those energies' mean size.", "method": "Plane-wave PAW DFT. rev-vdW-DF2 made the structures and vibrations, from starts that learned potentials proposed, and r²SCAN+rVV10, optB88-vdW and RPBE are single points on those structures. optB88-vdW is close kin to rev-vdW-DF2, so their agreement shows little, and RPBE has no dispersion, so it binds large fragments too weakly. A star marks what is adsorbed. Each fragment is alone in its cell on a clean face, where a film that grows is crowded and rough. Energies are electronic, with no zero-point energy unless they say so. The slab is Ir96, with its lowest 64 atoms held, in a cell of 1.03 nm² by 27.5 Å, with a dipole correction. Its k-mesh is 2×2 shifted for structures and 3×3 shifted for energies, which are extrapolated from a Gaussian smearing of 0.2 eV. Each energy had a search for lower electronic states. rev-vdW-DF2's also tested for a magnet, and the other methods have spin only where it found one. Free molecules and solids were relaxed in rev-vdW-DF2 too, in cells and meshes of their own, and each method has one cutoff for them and the slab. Atoms count as bonded within 1.22 times the sum of their covalent radii plus 0.1 Å, and hollows of different stacking aren't told apart. Wavenumbers are with the slab held still, so by the reduced mass the stretch of a bond to one of its atoms is too low, by up to about half where that atom is much the lighter.", "search": "The learned potential PET-MAD relaxed 40 starts, which were made by docking it at random sites. It then tried 16 changes to the lowest. Another learned potential relaxed 96 more starts. DFT relaxed 2 of the proposed structures.", "known_errors": ["Against 9 binding energies of H, O and small molecules on Ru, Rh and Ir, derived from measurements, the mean absolute error was 0.33 eV (29% of the mean size) in rev-vdW-DF2, 0.49 (43%) in r²SCAN+rVV10, 0.33 (29%) in optB88-vdW and 0.29 (25%) in RPBE. In rev-vdW-DF2, all of them were too strong. RPBE's error is mostly that of NH₃ and two alkanes, which it binds too weakly or not at all. In rev-vdW-DF2, 7 differences between them of over 0.2 eV (0.61 on average) were 25% off, and 100% had the right sign. So rev-vdW-DF2 missed our pass mark (0.2 eV and 25%, with differences under 50% off and 85% right in sign). Trends between faces are barely tested. No measured case had a halogen, a precursor or a large ligand, or was on Mo or a compound.", "A random 75 early fragments were searched again, about three times as hard and from another seed. In rev-vdW-DF2 that found a state over 0.1 eV lower (3% of a mean formation energy) in 6 of them, by at most 0.8 eV. The larger ones among them had had about 50 to 65 starts on PET-MAD, where later ones have 112."], "adsorption_energy_eV": {"reaction": "C2H2(g) → C2H2*", "rev-vdW-DF2": -3.06, "r²SCAN+rVV10": -3.38, "optB88-vdW": -2.89, "RPBE": -2.31, "range": "1.07 eV, 37% of their mean size (0.49 eV without RPBE)", "signs": "agree"}, "formation_energy_eV": {"reaction": "2 CH4(g) → C2H2* + 3 H2(g)", "rev-vdW-DF2": 1.45, "r²SCAN+rVV10": 1.53, "optB88-vdW": 1.54, "RPBE": 2.23, "range": "0.78 eV, 46% of their mean size (0.09 eV without RPBE)", "signs": "agree"}, "desorption": {"about": "Whole, by detailed balance with an ideal gas, assuming that every collision sticks with no barrier, on 15 sites a nm². It may react sooner. The adsorbate's atoms vibrate harmonically on a rigid slab, with imaginary modes and those under 50 cm⁻¹ raised to that, which understates the entropy of what is loosely bound.", "°C": [200, 300, 400], "rev-vdW-DF2_zero_point_change_on_adsorbing_eV": 0.1, "free_energy_of_adsorption_at_10_Pa_eV": {"rev-vdW-DF2": [-1.78, -1.51, -1.26], "r²SCAN+rVV10": [-2.1, -1.84, -1.58], "optB88-vdW": [-1.61, -1.35, -1.09], "RPBE": [-1.03, -0.77, -0.51]}, "log10_rate_constant_per_s": {"rev-vdW-DF2": [-14.7, -9.2, -5.3], "r²SCAN+rVV10": [-18.2, -12.0, -7.7], "optB88-vdW": [-13.0, -7.7, -4.0], "RPBE": [-6.8, -2.6, 0.3], "range": [11.4, 9.4, 8.0], "range_without_RPBE": [5.2, 4.3, 3.7]}}, "in_rev-vdW-DF2": {"bonded": "C to 2 Ir (×2)", "bonds_to_the_slab_Å": {"C1–Ir(s)": [2.03, 2.2], "C3–Ir(s)": [2.03, 2.2]}, "own_bonds_Å": {"C1–H2": 1.09, "C1–C3": 1.41, "C3–H4": 1.1}, "bader_charge_e": -0.28, "bader_charges_e": {"C1": -0.22, "H2": 0.08, "C3": -0.22, "H4": 0.08}, "work_function_eV": {"clean": 5.75, "with_it": 5.28}, "d_band_centre_of_the_bonded_atoms_when_clean_eV": -2.13, "largest_move_of_a_slab_atom_Å": 0.13, "wavenumbers_cm-1": "258 281 312 545 611 755 835 977 1133 1222 3026 3044", "poses_and_their_eV_above_it_on_the_structures_mesh": [["C to 2 Ir (×2)", 0.0], ["C to 3 Ir (×2)", 0.41]], "structure_Å": "C1 0.00 0.00 1.70; H2 -0.59 0.38 2.54; C3 0.70 -1.22 1.70; H4 0.73 -1.92 2.54; Ir(s) -0.84 -1.29 0.13; Ir(s) 0.51 1.12 0.09; Ir(s) 1.94 -1.32 0.09"}, "run_times": ["a search for a fragment's poses with the learned potential PET-MAD (100 atoms): 113 s on 16 vCPUs (AMD EPYC).", "relaxations with a learned potential, and not DFT (100 atoms): 7 s on one shared H100.", "rev-vdW-DF2 relaxation of a slab, 3 runs (96 to 100 atoms): 58 to 90 s each on 16 vCPUs (AMD EPYC).", "rev-vdW-DF2 single point on a slab, with a search for lower electronic states, 3 runs (96 to 100 atoms): 30 to 457 s each on 16 vCPUs (AMD EPYC).", "r²SCAN+rVV10 single point on a slab, with a search for lower electronic states, 2 runs (96 to 100 atoms): 206 to 219 s each on 16 vCPUs (AMD EPYC).", "optB88-vdW single point on a slab, with a search for lower electronic states, 2 runs (96 to 100 atoms): 52 to 60 s each on 16 vCPUs (AMD EPYC).", "RPBE single point on a slab, with a search for lower electronic states, 2 runs (96 to 100 atoms): 39 to 63 s each on 16 vCPUs (AMD EPYC).", "rev-vdW-DF2 force constants of an adsorbate by finite differences in the DFT code (100 atoms): 493 s on 16 vCPUs (AMD EPYC)."]}